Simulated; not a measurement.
{"formula": "CaCu2In5", "space_group": "Immm", "property": "relaxed structure and formation energy", "method": {"name": "r²SCAN", "program": "dft", "known_error": "On alloys and other crystals with few anions or none in our tests, it missed measured formation enthalpies by 0.05 eV per atom and volumes by 1.5% on average. Its competing phases and elements may have used any of our builds. Put on one zero, their energies agreed within 0.13 meV per atom in nine of ten, but about one magnetic run in fifty ended in another state."}, "notes": ["A learned potential took the relaxation's first steps, and DFT finished it. No distortion of lower symmetry was looked for, except any that an order of spins or orbitals brings, so the crystal may be unstable against one.", "The hull is built from a list of measured and predicted phases of these elements, in the same method. Most of those were relaxed by a learned potential and then loosely by DFT, which in a few left the potential's cell as it was.", "In our tests the cohesive energies of 22 transition metals missed by 0.4 eV per atom on average, and a compound carries its elements' errors in proportion.", "The states at the Fermi level are averaged over about 0.1 eV.", "A label such as In1 counts that element's sites, in the structure's order.", "The formation energy is relative to fcc Ca, fcc Cu and tetragonal In.", "Our list of phases has no other structure of this formula, so none was compared."], "values": {"formation_energy_eV_per_atom": -0.204, "energy_above_hull_meV_per_atom": 63, "cohesive_energy_eV_per_atom": 2.94, "band_gap_eV": 0.0, "states_at_fermi_level_per_eV_per_atom": 0.26, "unenhanced_sommerfeld_coefficient_mJ_per_K2_per_mol_of_atoms": 0.61, "density_g_per_cm3": 6.9, "volume_Å3_per_atom": 22.28, "magnetic_order": "none", "dimensions_of_bonding": 3, "is_polar": false, "nearest_neighbours_Å": {"Cu–In": 2.59, "Ca–Cu": 3.43}, "neighbours": {"Ca": "4 Cu at 3.43 Å and 14 In (8 at 3.58, 2 at 3.90 and 4 at 4.00 Å)", "Cu": "7 In (2 at 2.59, 1 at 2.63 and 4 at 2.84 Å) and 2 Ca at 3.43 Å", "In1": "2 Cu at 2.63 Å (180° apart), 8 In at 3.10 Å and 2 Ca at 3.90 Å", "In2": "3 Cu (1 at 2.59 and 2 at 2.84 Å), 6 In at 3.08 to 3.21 Å and 2 Ca at 3.58 Å"}, "lowest_mixture_of_other_formulas": [{"formula": "CaIn2", "space_group": "P6_3/mmc", "share_of_atoms": 0.375, "formation_energy_eV_per_atom": -0.594, "structure_is_from": "the Materials Project"}, {"formula": "CuIn2", "space_group": "Fm-3m", "share_of_atoms": 0.375, "formation_energy_eV_per_atom": -0.078, "structure_is_by_analogy": true}, {"formula": "CuIn", "space_group": "P6/mmm", "share_of_atoms": 0.25, "formation_energy_eV_per_atom": -0.061, "structure_is_from": "Alexandria"}], "energy_above_that_mixture_meV_per_atom": 63}, "structure": {"cell": {"a": 4.311, "b": 7.806, "c": 10.595}, "sites": [["Ca", "2a", 0, 0, 0], ["Cu", "4j", 0.5, 0, 0.2518], ["In", "2d", 0.5, 0, 0.5], ["In", "8l", 0, 0.1975, 0.3485]], "relaxed_in": "r²SCAN", "before_relaxation": {"source": "a calculated one from the Alexandria database", "space_group": "C2/m", "cell": {"a": 11.475, "b": 7.969, "c": 4.352, "beta": 110.95}, "sites": [["Ca", "2a", 0, 0, 0], ["Cu", "4i", 0.2505, 0, 0.7442], ["In", "2b", 0, 0.5, 0], ["In", "8j", 0.1508, 0.301, 0.6549]]}}, "notes_on_the_results": {"notes": ["The crystal's relaxation began in space group C2/m with 8 atoms in the primitive cell, and ended within 0.03 Å of the higher symmetry of space group Immm.", "No moments survive from a start with parallel spins."]}, "run_times": {"relaxation_and_ground_state": ["The learned potential PET-MAD, first guess at the structure, which DFT may not use (8 atoms): 10 s on 4 vCPUs (Intel Xeon).", "r²SCAN single point, 3 runs (8 atoms): from 9 s (192 k-points, light settings) to 25 s (192 k-points, spin-polarised, light settings) on 4 vCPUs, summing to 48 s.", "r²SCAN relaxation, 2 runs (8 atoms): 10 s (540 k-points, 5 steps) and 12 s (224 k-points, 7 steps) on 16 vCPUs (AMD EPYC).", "r²SCAN single point with band energies (8 atoms, 288 k-points, bands at 363 k-points): 8 s on 16 vCPUs (AMD EPYC).", "Together these used 12 vCPU-minutes."]}}